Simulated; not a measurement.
{"formula": "SrYAgSe3", "space_group": "C2/m", "property": "electric field gradients and quadrupole couplings", "method": {"name": "r²SCAN+rVV10", "program": "dft", "known_error": "In our tests on 74 crystals, 83 quadrupole couplings of various elements lay typically 10% from the measured ones, and within 25% four times in five, though small ones can be far off."}, "notes": ["The gradients are for atoms at rest. Vzz is the tensor's principal value of largest size. A coupling is the size of eQVzz/h, for the isotope's tabulated quadrupole moment Q (Stone, IAEA, INDC(NDS)-0833, 2021). A site's number counts its element's sites in the structure's order.", "The remaining notes are on the crystal's structure and ground state.", "r²SCAN+rVV10 puts Cu's and Ag's filled d levels too high, so such a compound's gap is typically 0.6 to 1.1 eV too narrow, and can close."], "caution": "The crystal's structure or ground state is in some doubt; see the notes after the results.", "structure": {"cell": {"a": 18.014, "b": 4.109, "c": 8.591, "beta": 103.2}, "sites": [["Ag", "4i", 0.0277, 0, 0.7119], ["Sr", "4i", 0.3684, 0, 0.9287], ["Y", "4i", 0.335, 0, 0.4121], ["Se", "2a", 0, 0, 0], ["Se", "2d", 0, 0.5, 0.5], ["Se", "4i", 0.1714, 0, 0.3595], ["Se", "4i", 0.1824, 0, 0.8259]], "relaxed_in": "r²SCAN+rVV10", "starting_structure": "a calculated one from the Open Quantum Materials Database"}, "values": {"sites": {"Ag": {"Vzz_1e21_V_per_m2": -4.97, "asymmetry": 0.25}, "Sr": {"Vzz_1e21_V_per_m2": 2.63, "asymmetry": 0.26, "Vzz_axis": "along c", "isotope": "87Sr", "quadrupole_coupling_size_MHz": 19.4, "highest_NQR_line_MHz": 3.21}, "Y": {"Vzz_1e21_V_per_m2": 1.32, "asymmetry": 0.2}, "Se1": {"Vzz_1e21_V_per_m2": 18.6, "asymmetry": 0.06}, "Se2": {"Vzz_1e21_V_per_m2": -12.1, "asymmetry": 0.15}, "Se3": {"Vzz_1e21_V_per_m2": -2.04, "asymmetry": 0.07}, "Se4": {"Vzz_1e21_V_per_m2": 7.25, "asymmetry": 0.26}}}, "ground_state": {"method": "r²SCAN+rVV10", "program": "dft", "energy_above_hull_meV_per_atom": 11, "magnetic_order": "none"}, "notes_on_the_results": {"notes": ["The remaining notes are on the crystal's structure and ground state.", "The crystal lies 11 meV per atom above another structure of this formula, one from Alexandria in space group P2_1/m."]}, "run_times": {"this_property": ["r²SCAN+rVV10 single point with electric field gradients (12 atoms, 144 k-points): 13 s on 16 vCPUs (AMD EPYC)."]}}